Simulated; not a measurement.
{"formula": "NaPuF5", "space_group": "P-1", "property": "magnetic ground state among collinear orders", "method": {"name": "r²SCAN", "program": "dft", "known_error": "On compounds of Ce, Yb and the actinides in our tests, it told rightly whether a magnet has a net moment or is an antiferromagnet in 29 of 41, and gave moments to 30 of 43 that have no magnetic order."}, "notes": ["The moments are spins alone, and a site's is that within a sphere whose radius is about 0.4 of its atom's shortest bond.", "A label such as Pu2 counts that element's sites, in the structure's order.", "A partly filled 5f shell has several states in r²SCAN, and a calculation can end in one that is up to 0.1 eV per atom above the lowest, with another gap and another ranking of the magnetic orders.", "The moments on plutonium are the spins alone, without the orbital moment, which opposes the spin and is usually as large or larger. The real moments on plutonium, and their order, may be quite different, or they may vanish.", "r²SCAN puts the filled 5f levels of plutonium too high and the empty ones too low, so the real gap may be much wider than r²SCAN's, as it was by 1.5 to 2 eV in our tests of three dioxides."], "caution": "Some of these results are doubtful; see the notes after them.", "structure": {"cell": {"a": 3.973, "b": 5.448, "c": 10.211, "alpha": 117.39, "beta": 93.57, "gamma": 91.23}, "sites": [["Na", "2i", 0.5603, 0.1942, 0.7209], ["Pu", "1a", 0, 0, 0], ["Pu", "1g", 0, 0.5, 0.5], ["F", "2i", -0.0047, 0.8495, 0.7385], ["F", "2i", 0.0493, 0.2758, 0.6256], ["F", "2i", 0.487, 0.9064, 0.0879], ["F", "2i", 0.1301, 0.4275, 0.1075], ["F", "2i", 0.4937, 0.7473, 0.5413]], "relaxed_in": "r²SCAN", "starting_structure": "a calculated one from the Alexandria database"}, "values": {"magnetic_order": "ferromagnetic", "kind_of_order_is_decided_in_this_method": false, "net_moment_μB_per_formula_unit": 4.0, "magnetisation_T": 0.48, "site_moments_μB": {"Pu2": 3.48, "Pu1": 3.45}, "list_of_orders": [{"order": "spins opposed in all of the Pu2–Pu2 pairs at 3.97 Å, none of the Pu1–Pu2 pairs at 4.55 Å and all of the Pu2–Pu2 pairs at 5.45 Å", "energy_meV_per_magnetic_atom": -65}, {"order": "spins opposed in all of the Pu2–Pu2 pairs at 3.97 Å, half of the Pu1–Pu2 pairs at 4.55 Å and all of the Pu2–Pu2 pairs at 5.45 Å", "energy_meV_per_magnetic_atom": -64}, {"order": "spins opposed in all of the Pu2–Pu2 pairs at 3.97 Å, all of the Pu1–Pu2 pairs at 4.55 Å and all of the Pu2–Pu2 pairs at 5.45 Å", "energy_meV_per_magnetic_atom": -64}, {"order": "parallel spins", "energy_meV_per_magnetic_atom": 0}]}, "ground_state": {"method": "r²SCAN", "program": "dft", "energy_above_hull_meV_per_atom": 58}, "notes_on_the_results": {"notes": ["By their coarse meshes of k-points, the list's energies can be several meV off.", "The crystal's relaxation moved far from the starting structure.", "The magnetic order is undecided, since the states that were compared may fill their orbitals differently. The values are for the one that ends lowest. The pairs that F bridges at over 140° are Pu–F–Pu at 4.55 Å (150°).", "This is the lowest state found from 17 collinear starts. The list's distances and energies, per Pu, are from rougher runs with fewer k-points, on the structure relaxed from parallel spins. With the two compared states relaxed and with the full k-points, the best other state lies 41 meV per Pu higher. The list leaves out further states, from 0.0 up.", "The rougher runs and the final ones disagree by far more than their k-points explain, so they probably reached different fillings of the orbitals. So the differences from parallel spins in the list aren't couplings of the spins, and the order is in doubt.", "Its bands and formation energy have no values with spin–orbit coupling, since the further runs for that didn't find the crystal's gap again, even without the coupling.", "The sizes of their spin moments in μB with the coupling, and in brackets without it, are: Pu 3.32 (3.47), net 3.85 (4.00) per formula unit."]}}